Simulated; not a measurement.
{"formula": "Ni7Ir3", "space_group": "C2/m", "property": "plasma frequency and Fermi velocity", "method": {"name": "r²SCAN", "program": "The DFT code and BoltzTraP2 26.3.1", "known_error": "In our tests on 28 metals, its plasma frequencies missed the measured ones by 13% in the median and were mostly too high, most of all in the magnets Fe and FeSn, at 1.7 and 2.6 times the measured."}, "notes": ["BoltzTraP2 interpolated the bands from 3737 irreducible k-points. The sums over the Fermi surface are at 300 K, without spin–orbit coupling. The plasma frequency is Drude's, unscreened. All electrons are taken to have one mean free path λ, which isn't calculated. Correlations that make electrons heavier are left out.", "These are the figures of the magnetic order that is given, and can change much with that order.", "The remaining notes are on the crystal's structure and ground state.", "The magnetic orders were compared without spin–orbit coupling, which is strong on Ir, and can change which is lowest.", "r²SCAN can give a metal moments that are too large, or that the real one lacks, and can choose the wrong order."], "values": {"plasma_frequency_eV": 4.19, "rms_fermi_velocity_1e5_m_per_s": 2.54, "resistivity_times_mean_free_path_1e-16_ohm_m2": 8.68, "lowest_plasma_frequency_eV": 3.28, "highest_plasma_frequency_eV": 4.79, "resistivity_times_mean_free_path_along_best_axis_1e-16_ohm_m2": 7.26, "resistivity_times_mean_free_path_along_worst_axis_1e-16_ohm_m2": 12.0, "spin_polarisation_of_current_percent": 17}, "structure": {"cell": {"a": 13.015, "b": 3.624, "c": 5.121, "beta": 101}, "sites": [["Ni", "2a", 0, 0, 0], ["Ni", "4i", 0.1992, 0, 0.5971], ["Ni", "4i", 0.4015, 0, 0.1999], ["Ni", "4i", 0.4028, 0, 0.7014], ["Ir", "2c", 0, 0, 0.5], ["Ir", "4i", 0.1994, 0, 0.1064]], "relaxed_in": "r²SCAN", "starting_structure": "a calculated one from the Alexandria database"}, "ground_state": {"method": "r²SCAN", "program": "dft", "energy_above_hull_meV_per_atom": 50, "magnetic_order": "ferromagnetic"}, "notes_on_the_results": {"notes": ["The plasma frequency is 4.79 eV at 16° from c, 4.35 along b and 3.28 at 16° from the normal to the bc plane, with a root mean square of 4.19.", "The resistivity times λ is 7.26 × 10⁻¹⁶ Ω m² at 11° from c, 8.02 along b and 12.0 at 11° from the normal to the bc plane, with a harmonic mean of 8.68.", "The mean plasma frequency is 3.21 eV for the majority spin and 2.69 eV for the minority spin, which add in squares. In these sums the two spins have 0.26 and 0.97 states per eV and atom, with root-mean-square velocities of 4.22 and 1.84 × 10⁵ m/s. With one relaxation time, the current's spin polarisation is 17%, in favour of the majority spin."]}, "run_times": {"this_property": ["r²SCAN single point with band energies, 20 runs (10 atoms, 768 k-points, spin-polarised): from 28 s (bands at 353 k-points) to 52 s (bands at 374 k-points) on 16 vCPUs (AMD EPYC), summing to 14 min.", "BoltzTraP2, band interpolation and Boltzmann transport, 3 runs (10 atoms, 22 bands): from 11 s (205 irreducible k-points) to 22 s (1,411 irreducible k-points) on 4 vCPUs (Intel Xeon), summing to 48 s.", "BoltzTraP2, band interpolation and Boltzmann transport (10 atoms, 23 bands, 3,737 irreducible k-points): 55 s on 32 vCPUs (AMD EPYC).", "Together these used 4.4 vCPU-hours."]}}